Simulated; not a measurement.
{"formula": "PtAuGa4", "space_group": "P4/mmm", "property": "relaxed structure and formation energy", "method": {"name": "r²SCAN", "program": "dft", "known_error": "On alloys and other crystals with few anions or none in our tests, it missed measured formation enthalpies by 0.05 eV per atom and volumes by 1.5% on average. Its competing phases and elements may have used one too. Put on one zero, their energies agreed within 0.13 meV per atom in nine of ten, but about one magnetic run in fifty ended in another state."}, "notes": ["A learned potential took the relaxation's first steps, and DFT finished it. No distortion of lower symmetry was looked for, except any that an order of spins or orbitals brings, so the crystal may be unstable against one.", "The values with spin–orbit coupling rest on a further run, with no atom moved. All the others leave it out.", "The hull is built from a list of measured and predicted phases of these elements, in the same method. Most of those were relaxed by a learned potential and then loosely by DFT, which in a few left the potential's cell as it was.", "In our tests the cohesive energies of 22 transition metals missed by 0.4 eV per atom on average, and a compound carries its elements' errors in proportion.", "The states at the Fermi level are averaged over about 0.1 eV.", "The formation energy is relative to fcc Pt, fcc Au and α-Ga.", "Our list of phases has no other structure of this formula, so none was compared."], "structure": {"cell": {"a": 4.229, "c": 6.063}, "sites": [["Pt", "1a", 0, 0, 0], ["Au", "1d", 0.5, 0.5, 0.5], ["Ga", "4i", 0, 0.5, 0.2392]], "relaxed_in": "r²SCAN", "before_relaxation": {"source": "a calculated one from the Alexandria database", "space_group": "P4/mmm", "cell": {"a": 4.286, "c": 6.192}, "sites": [["Pt", "1a", 0, 0, 0], ["Au", "1d", 0.5, 0.5, 0.5], ["Ga", "4i", 0, 0.5, 0.2406]]}}, "values": {"formation_energy_eV_per_atom": -0.436, "energy_above_hull_meV_per_atom": 0, "cohesive_energy_eV_per_atom": 3.85, "band_gap_eV": 0.0, "states_at_fermi_level_per_eV_per_atom": 0.35, "unenhanced_sommerfeld_coefficient_mJ_per_K2_per_mol_of_atoms": 0.84, "density_g_per_cm3": 10.27, "volume_Å3_per_atom": 18.07, "magnetic_order": "none", "formation_energy_with_spin_orbit_eV_per_atom": -0.446, "band_gap_with_spin_orbit_eV": 0.0, "states_at_fermi_level_with_spin_orbit_per_eV_per_atom": 0.35, "dimensions_of_bonding": 3, "is_polar": false, "nearest_neighbours_Å": {"Pt–Ga": 2.56, "Au–Ga": 2.64}, "neighbours": {"Pt": "8 Ga at 2.56 Å [cube]", "Au": "8 Ga at 2.64 Å [cube]", "Ga": "2 Pt at 2.56 Å, 2 Au at 2.64 Å and 6 Ga (1 at 2.90, 4 at 2.99 and 1 at 3.16 Å)"}, "lowest_mixture_of_other_formulas": [{"formula": "PtAu2Ga6", "space_group": "Immm", "share_of_atoms": 0.75, "formation_energy_eV_per_atom": -0.369, "structure_is_by_analogy": true}, {"formula": "PtGa2", "space_group": "Fm-3m", "share_of_atoms": 0.25, "formation_energy_eV_per_atom": -0.63, "structure_is_from": "the Materials Project"}], "energy_above_that_mixture_meV_per_atom": -2}, "notes_on_the_results": {"notes": ["The relaxed crystal is itself among the listed phases, one from Alexandria.", "No lower state came from starting with parallel spins."]}, "run_times": {"relaxation_and_ground_state": ["The learned potential PET-MAD, first guess at the structure, which DFT may not use (6 atoms): 9 s on 4 vCPUs (Intel Xeon).", "r²SCAN single point, 5 runs (6 atoms): from 6 s (294 k-points, light settings) to 11 s (294 k-points, spin-polarised, light settings) on 4 vCPUs (AMD EPYC), summing to 44 s.", "r²SCAN relaxation (6 atoms, 384 k-points, 5 steps): 16 s on 4 vCPUs (AMD EPYC).", "r²SCAN relaxation (6 atoms, 810 k-points, 6 steps): 7 s on 16 vCPUs (AMD EPYC).", "r²SCAN single point with band energies (6 atoms, 392 k-points, bands at 207 k-points): 19 s on 4 vCPUs (AMD EPYC).", "r²SCAN single point with density of states (6 atoms, 245 k-points, 1,960-point k-mesh for the density of states): 9 s on 4 vCPUs (AMD EPYC).", "r²SCAN+SOC single point with density of states (6 atoms, 245 k-points, 1,960-point k-mesh for the density of states): 18 s on 16 vCPUs (AMD EPYC).", "Together these used 13 vCPU-minutes."]}}